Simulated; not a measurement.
{"formula": "GaAs", "space_group": "F-43m", "property": "relaxed structure and ground state", "method": {"name": "BLYP", "program": "dft", "in_general": "The crystal is relaxed with density functional theory in a plane-wave PAW code, using BLYP, a GGA functional, with spin. DFT starts from a learned potential's guess (PET-MAD or PET-OMat) where that lies near the starting structure, and from the starting structure too where the guess goes far. A few collinear magnetic orders are tried wherever a moment survives, and the relaxation keeps the starting symmetry unless such an order lowers it. All this is at 0 K, for perfectly ordered crystals, without zero-point energy, spin–orbit coupling, a Hubbard U or long-range dispersion forces."}, "structure": {"cell": {"a": 5.859}, "sites": [["Ga", "4a", 0, 0, 0], ["As", "4c", 0.25, 0.25, 0.25]], "relaxed_in": "BLYP", "starting_structure": "a measured one from the Crystallography Open Database", "before_relaxation": {"space_group": "F-43m", "cell": {"a": 5.654}, "sites": [["Ga", "4a", 0, 0, 0], ["As", "4c", 0.25, 0.25, 0.25]]}}, "values": {"volume_Å3_per_atom": 25.14, "density_g_per_cm3": 4.78, "formation_energy_eV_per_atom": -0.361, "band_gap_eV": 0.0, "magnetic_order": "none"}, "measured": ["Measured at an unlisted temperature: a = 5.654 Å (Wyckoff, Crystal Structures, volume 1, 1963; COD 9008845). The relaxed volume is 11.3% larger."], "notes_on_the_results": {"notes": ["Relaxed GaAs: space group F-43m, 2 atoms in the primitive cell, 25.14 Å³ per atom, 4.78 g/cm³", "Neighbours: Ga has 4 As at 2.54 Å [GaAs₄ tetrahedron]. As has 4 Ga at 2.54 Å.", "Formation energy: −0.361 eV per atom, from α-Ga (space group Cmce) and grey As (space group R-3m).", "Magnetism: no moments survive from a start with parallel spins.", "Band gap (BLYP): none, or under 0.05 eV, as the valence and conduction bands touch or nearly do. The density of states at the Fermi level, averaged over about 0.1 eV, is under 0.02 per eV per atom."]}, "run_times": {"this_calculation": ["BLYP single point, 3 runs (2 atoms): from 2 s (6×6×6 k-mesh, spin-polarised) to 6 s (10×10×10 k-mesh, light settings) on 4 vCPUs (Intel Xeon), summing to 11 s.", "BLYP relaxation, 3 runs (2 atoms): from 4 s (7×7×7 k-mesh, 5 steps) to 56 s (16×16×16 k-mesh, 4 steps) on 4 vCPUs (Intel Xeon), summing to 71 s.", "BLYP single point with band energies, 3 runs (2 atoms, 1,024 k-points): from 2 s (bands at 9 k-points) to 7 s (bands at 467 k-points) on 4 vCPUs (Intel Xeon), summing to 13 s.", "Together these used 6.3 vCPU-minutes."]}}